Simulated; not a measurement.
{"formula": "Nb2Ga0.75Sn0.25C", "space_group": "P6_3/mmc", "property": "random alloy", "of": {"alloy": "Nb2Ga1-xSnxC", "x": 0.25}, "method": {"name": "r²SCAN on a special quasirandom cell of 64 atoms, at 0 K and without the entropy of mixing", "program": "The DFT code, and icet 4.0 for the arrangement", "known_error": "We have no test on such alloys, and in our tests on eight alloys of two metals, the mixing energy missed the measured or fitted one by 17 meV per atom on average, and by 48 in Cu–Au."}, "notes": ["Neither end member was found to have moments, and the cell was calculated without spin.", "The cell holds only 4 Sn atoms, so it is a rough stand-in for a random alloy.", "The distances are means over each shared site's 12 nearest atoms.", "r²SCAN puts grey tin, the reference for Sn, about 0.1 eV per atom too far below white tin, the metal (against the real difference in Mehl et al., arXiv:2010.07168). So a metal's formation energy can be about 0.1 eV too high for each Sn atom, as our fit to measured intermetallics also finds, with a wide scatter. That changes its energy above the hull only where elemental Sn is a competing phase."], "structure": {"cell": {"a": 3.158, "c": 13.699}, "sites": [["Nb", "4f", "1/3", "2/3", 0.5883], [{"Ga": 0.75, "Sn": 0.25}, "2c", "1/3", "2/3", 0.25], ["C", "2a", 0, 0, 0]], "relaxed_in": "r²SCAN", "starting_structure": "one between the relaxed Nb2GaC and Nb2SnC, both begun in the structure of Nb2GaC, which is a calculated one from the Materials Project"}, "values": {"mixing_energy_meV_per_atom": -0.9, "interaction_parameter_eV_per_shared_site": -0.02, "formation_energy_eV_per_atom": -0.576, "density_g_per_cm3": 7.85, "volume_Å3_per_atom": 14.79, "volume_above_vegards_law_percent": -0.1, "mean_nearest_neighbour_distances_Å": {"Nb–Ga": 2.86, "Nb–Sn": 2.89, "Ga–Ga": 3.13, "Ga–Sn": 3.19, "Sn–Sn": 3.24}}, "ground_state": {"method": "r²SCAN", "program": "dft", "energy_above_hull_meV_per_atom": 0}, "notes_on_the_results": {"notes": ["The mixing energy takes the end members on the cell's own k-points, and would be −1.6 meV per atom with them on their usual meshes. In our tests on small cells of metals, the k-points left errors of up to 4 meV per atom in the mixing energy.", "The structure is the supercell's average, in Nb2GaC's symmetry, and the atoms lie up to 0.10 Å from its sites. A learned potential took the relaxation's first steps, and DFT finished it.", "The formation energy is relative to bcc Nb, α-Ga, grey Sn and graphite."]}, "run_times": {"this_property": ["r²SCAN single point, 5 runs (8 atoms): from 4 s (363 k-points, light settings) to 10 s (363 k-points, spin-polarised, light settings) on 4 vCPUs, summing to 35 s.", "r²SCAN relaxation (8 atoms, 432 k-points, 5 steps): 16 s on 4 vCPUs (AMD EPYC 7R43).", "r²SCAN single point with band energies (8 atoms, 441 k-points, bands at 164 k-points): 15 s on 4 vCPUs (Intel Xeon 6975P-C).", "The learned potential PET-MAD, first guess at the structure, which DFT may not use (8 atoms): 12 s on 4 vCPUs (AMD EPYC).", "r²SCAN single point, 5 runs (8 atoms): from 4 s (363 k-points, light settings) to 19 s (900 k-points) on 4 vCPUs (Intel Xeon), summing to 52 s.", "r²SCAN single point, 3 runs: from 37 s (8 atoms, 864 k-points) to 5.3 min (64 atoms, 108 k-points) on 16 vCPUs (Intel Xeon), summing to 6.6 min.", "r²SCAN relaxation (8 atoms, 432 k-points, 4 steps): 15 s on 4 vCPUs (Intel Xeon).", "r²SCAN relaxation, 2 runs (4 steps): 11 s (8 atoms, 900 k-points) and 3.7 min (64 atoms, 60 k-points) on 16 vCPUs (Intel Xeon).", "r²SCAN single point with band energies (8 atoms, 432 k-points, bands at 150 k-points): 18 s on 4 vCPUs (Intel Xeon).", "The learned potential PET-MAD, relaxations of the shaken end members, with the choice of their supercell (64 atoms): 32 s on 4 vCPUs (AMD EPYC).", "icet and the learned potential PET-MAD, search for a special quasirandom structure, and its relaxation to start DFT from (64 atoms): 29 s on 4 vCPUs (AMD EPYC).", "Together these used 3.0 vCPU-hours.", "Its runs, timed or not, include those on its pure end members."]}}